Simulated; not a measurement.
{"formula": "Ba3SiI2", "space_group": "Fddd", "property": "orbital make-up of the electronic states", "method": {"name": "r²SCAN+rVV10, with Löwdin's projections of the states", "program": "our DFT code", "known_error": "In our tests on 61 crystals, our DFT code and VASP agreed within 0.05 eV on a centre and 1 point on a share nine times in ten, but another choice of orbitals often changes a share by 10 to 60% of itself, and typically moves a centre by 0.1 eV, or by 0.3 for an early metal's d and 0.7 for a metal's p."}, "notes": ["Our DFT code projects the states on free atoms' orbitals, made orthogonal by Löwdin's method, and our own script averages over energy, so counts and shares are approximate.", "A shell's centre is the mean energy of the middle 80% of its filled states, over all its element's atoms, and its marks are the means around their 10% and 90% points. Its count includes its share of the bonds, so a formally empty shell has one too.", "Energies are from the valence-band top, and states are counted down to −17 eV. A shell may have gaps between its marks, so its centre is a mean and needn't be a level. Weight in a distant band can pull a mark far out, and the centre too.", "The shares of the highest filled and the lowest empty state are means over any states that are degenerate with them. Those within 0.3 eV can differ, since a flatter band nearby can outweigh that state.", "The rest of the states lies in shells that aren't named, such as most elements' outer s, or in no orbital, as between the atoms. Most metals' empty p shells aren't projected on, so their neighbours' counts and shares take in part of that weight.", "The empty d shell of Ba is projected on for the shares, and not for the counts.", "The d shell of Ba is wide enough to take in part of the neighbours' states, so its weight in the filled states can be too high.", "These states are calculated without spin–orbit coupling, which would split Ba 5p and I 5p."], "caution": "The crystal's structure or ground state is in some doubt; see the notes after the results.", "values": {"filled_shells": {"Ba 5p": {"electrons_per_atom": 6.0, "centre_eV": -14.0, "lower_mark_eV": -14.3, "upper_mark_eV": -13.7}, "Si 3p": {"electrons_per_atom": 4.5, "centre_eV": -0.44, "lower_mark_eV": -1.4, "upper_mark_eV": -0.1}, "I 5p": {"electrons_per_atom": 5.7, "centre_eV": -4.64, "lower_mark_eV": -5.1, "upper_mark_eV": -4.3}}, "shares_within_0.3_eV_of_the_valence_band_top_percent": {"Si 3p": 57, "Ba 5d": 36, "I 5p": 1, "the rest": 6}, "shares_within_0.3_eV_of_the_conduction_band_bottom_percent": {"Ba 5d": 89, "Si 3p": 4, "I 5p": 1, "the rest": 6}, "shares_of_the_highest_filled_state_percent": {"Si 3p": 66, "Ba 5d": 29, "the rest": 5}, "shares_of_the_lowest_empty_state_percent": {"Ba 5d": 93, "Si 3p": 2, "the rest": 5}}, "structure": {"origin_choice": 2, "cell": {"a": 10.042, "b": 14.042, "c": 29.523}, "sites": [["Ba", "16e", 0.3347, 0.125, 0.125], ["Ba", "32h", 0.1099, 0.357, 0.2158], ["Si", "16g", 0.125, 0.125, 0.0408], ["I", "16g", 0.125, 0.125, 0.3789], ["I", "16g", 0.125, 0.125, 0.5479]], "relaxed_in": "r²SCAN+rVV10", "starting_structure": "a measured one from the Crystallography Open Database"}, "ground_state": {"method": "r²SCAN+rVV10", "program": "our DFT code", "energy_above_hull_meV_per_atom": 0, "magnetic_order": "none"}, "notes_on_the_results": {"notes": ["The highest energy at which Ba 5p holds most of the states is −13.58 eV, and the next band begins 7.60 eV above that.", "The remaining notes are on the crystal's structure and ground state.", "The ground state's band edges weren't searched for again with spin–orbit coupling, so its gap with that may be too wide.", "In r²SCAN+rVV10, a gap as narrow as this crystal's is often half the real one, or less."]}, "run_times": {"this_property": ["Our DFT code, r²SCAN+rVV10 single point with density of states, 2 runs (24 atoms, 4×4×4 k-mesh, 7×7×7 k-mesh for the density of states): 3.9 to 4.3 min each on 16 vCPUs (AMD EPYC).", "Of these, the runs added for the analysis of the shells (methods run: r²SCAN+rVV10) used 62 vCPU-minutes.", "Of these, the runs added for the analysis of the band edges (methods run: r²SCAN+rVV10) used 68 vCPU-minutes.", "A calculation may also rest on runs that weren't added for it."]}}